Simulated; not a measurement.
{"formula": "KCoF3", "space_group": "Pm-3m", "property": "relaxed structure and ground state", "method": {"name": "r²SCAN-L", "program": "VASP 6.6.1", "in_general": "The crystal is relaxed with density functional theory in VASP, a plane-wave PAW code, using r²SCAN-L, a meta-GGA functional that takes the density's Laplacian in place of the orbitals' kinetic energy, with spin. DFT starts from a learned potential's guess (PET-MAD or PET-OMat) where that lies near the starting structure, and from the starting structure too where the guess goes far. A few collinear magnetic orders are tried wherever a moment survives, and the relaxation keeps the starting symmetry unless such an order lowers it. All this is at 0 K, for perfectly ordered crystals, without zero-point energy, spin–orbit coupling, a Hubbard U or long-range dispersion forces. VASP gives the energies, forces and stresses, and our own optimiser moves the atoms and the cell, with the stress corrected for the finite cutoff. With moments it converges badly in VASP at these settings. In our tests on 16 small magnets a tenth of its runs failed, and only four crystals had a result after four or more hours on 16 CPUs. Four elements that it doesn't take here converged in it to energies that seem too low by over 0.1 eV per atom, and a compound could do the same.", "caveats": ["In our tests this functional took one or more elements, which it isn't run on, to energies that seem too low by over 0.1 eV per atom. A compound could do the same."]}, "caution": "Some of these results are doubtful; see the notes after them.", "values": {"volume_Å3_per_atom": 13.42, "density_g_per_cm3": 3.84, "formation_energy_eV_per_atom": -2.442, "band_gap_eV": 1.42, "least_direct_gap_eV": 1.42, "magnetic_order": "antiferromagnetic", "net_spin_moment_μB_per_formula_unit": 0.0, "largest_atomic_spin_moment_μB": 2.54}, "structure": {"cell": {"a": 4.064}, "sites": [["K", "1a", 0, 0, 0], ["Co", "1b", 0.5, 0.5, 0.5], ["F", "3c", 0, 0.5, 0.5]], "relaxed_in": "r²SCAN-L", "starting_structure": "a measured one from the Crystallography Open Database", "before_relaxation": {"space_group": "Pm-3m", "cell": {"a": 4.071}, "sites": [["K", "1a", 0, 0, 0], ["Co", "1b", 0.5, 0.5, 0.5], ["F", "3c", 0, 0.5, 0.5]]}}, "measured": ["Measured at an unlisted temperature: a = 4.071 Å (Knox, Acta Crystallographica 14, 583, 1961; COD 2310428). The relaxed volume is 0.5% smaller."], "notes_on_the_results": {"notes": ["Relaxed KCoF₃: space group Pm-3m, 5 atoms in the primitive cell, 13.42 Å³ per atom, 3.84 g/cm³", "Neighbours: K has 12 F at 2.87 Å [KF₁₂ cuboctahedron]. Co has 6 F at 2.03 Å [CoF₆ octahedron]. F has 2 Co at 2.03 Å (180° apart) and 4 K at 2.87 Å. The shortest K–Co distance is 3.52 Å.", "Formation energy: −2.442 eV per atom, from bcc K (space group Im-3m), ferromagnetic fcc Co (space group Fm-3m, not its usual form) and F₂ molecules.", "Magnetism: antiferromagnetic, with no net moment. Spins are opposed in all of the Co–Co pairs at 4.06 Å and in none at 5.75 Å. The spins form alternating (111) layers, 2.3 Å apart. The pairs that F bridges at over 140° are Co–F–Co at 4.06 Å (180°), all opposed. The moments within atomic spheres, whose radii are about 0.4 of each atom's shortest bond and so grow with it, are Co ±2.54 μB.", "This is the lowest state found from 19 collinear starts. On one structure close to the final one, rougher runs with fewer k-points give the states these energies in meV per Co, by the share of Co–Co pairs that are opposed: this order (all at 4.06 Å), −405; 2/3 at 4.06 Å, −380; 1/3 at 4.06 Å, −39; parallel, 0. With the full k-points, this state lies 181 meV per Co below parallel spins. Its orbitals stay ordered only under a strain of 1.5%, more than they cause, so that was kept, and its energy is a little above its minimum. In the list, the states at −39 and 0 are metals.", "The starting symmetry leaves electrons in a partly filled degenerate level, so strains that split it were tried too, and led to this state. Parallel spins weren't found with it split alike, so the difference between the two isn't a coupling of spins alone, and isn't counted as one.", "That distortion strains the crystal by up to 1.5%, which is averaged out in the structure above.", "Band gap (r²SCAN-L): 1.42 eV, direct. That is in the zone of the magnetic cell, which is twice as large as the crystal's primitive cell and folds its bands."]}, "run_times": {"this_calculation": ["VASP, r²SCAN-L single point, 23 runs: from 34 s (5 atoms, 256 k-points, light settings) to 23 min (10 atoms, 64 k-points, spin-polarised, light settings) on 4 vCPUs, summing to 89 min.", "VASP, r²SCAN-L single point, 4 runs (10 atoms, spin-polarised): from 2.7 min (196 k-points) to 6.0 min (192 k-points) on 16 vCPUs (Intel Xeon), summing to 16 min.", "The learned potential PET-OMat, finite-difference Hessian to precondition DFT's relaxation, 7 runs: from 7 s (5 atoms) to 14 s (10 atoms) on 4 vCPUs, summing to 64 s.", "VASP, r²SCAN-L relaxation (5 atoms, 250 k-points, spin-polarised, 3 steps): 8.4 min on 4 vCPUs (AMD EPYC).", "VASP, r²SCAN-L relaxation, 6 runs (spin-polarised): from 3.1 min (5 atoms, 128 k-points, 3 steps) to 47 min (10 atoms, 4×4×4 k-mesh, 5 steps) on 16 vCPUs, summing to 2.0 h.", "VASP, r²SCAN-L single point with band energies (10 atoms, 196 k-points, bands at 79 k-points, spin-polarised): 7.7 min on 16 vCPUs (AMD EPYC).", "Together these used 44 vCPU-hours."]}}